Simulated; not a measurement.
{"formula": "Cs2Cr(SO4)2·6H2O", "space_group": "P2_1/c", "property": "surface energy and band edges", "of": {"face": "(1 0 -2)", "termination": "2 H, with O at 0.50 Å beneath it as cut"}, "method": {"name": "r²SCAN+U (U = 1 eV on Cr) on a slab, with HSE06 for the band edges that are marked so", "program": "dft", "known_error": "Magnets with a gap are untested, and on ten faces of other crystals ionisation energies were on average 0.8 eV too low in r²SCAN and 0.4 eV off in HSE06, and up to 1.7 and 1.1 too low. No slab in those tests had a U."}, "notes": ["The slab was started in the crystal's magnetic order, and no other was tried at the face.", "The band edges are the crystal's own, and leave out the face's states in the gap.", "The moments are sizes, for each element's outermost atoms, however deep those lie. Each is within a sphere whose radius is about 0.4 of its atom's shortest bond, so a change in that bond at the face changes the value by that alone.", "The cut isn't flat, but goes round some atoms.", "The cut breaks 6.9 Cs–O (3.19 to 3.26 Å) bonds per nm², besides 6.9 H···O (1.72 to 1.77 Å) hydrogen bonds, for the two new faces together.", "In the slab's middle, the orbitals that have a U started from the crystal's own filling. Near its faces they went on from a thinner slab's, which had started from that too. The free atoms were slightly shaken. The outer ions' other fillings weren't searched, and one may lie lower.", "The slab is bare and stoichiometric. A learned potential (PET-OMat) chose its cut and starting positions, from which r²SCAN+U relaxed it, with its middle held. A reconstruction may have been missed.", "The remaining notes are on the crystal's structure and ground state.", "In our tests on oxides, the gap in r²SCAN with a U missed measured ones by 0.5 eV on average, and was about as often too wide as too narrow.", "r²SCAN+U can choose the wrong magnetic order, or give one to a crystal that really has none."], "caution": "Some of these results are doubtful; see the notes after them.", "values": {"surface_energy_J_per_m2": 0.21, "ionisation_energy_eV": 3.28, "electron_affinity_eV": 0.96, "ionisation_energy_hse06_eV": 4.28, "electron_affinity_hse06_eV": 0.31, "gap_at_face_eV": 1.98, "empty_surface_states_below_conduction_bottom_eV": 0.34, "tensile_surface_stress_averaged_over_directions_N_per_m": 0.4, "outer_atoms_move_out_from_slab_middle_A": {"H": {"least": -1.07, "greatest": 0.41}}, "moment_within_spheres_of_topmost_atoms_μB": {"Cr": 3.17}, "their_moment_within_spheres_in_the_crystal_μB": {"Cr": 3.19}}, "structure": {"cell": {"a": 6.326, "b": 12.876, "c": 9.513, "beta": 105.87}, "sites": [["Cs", "4e", 0.3529, 0.1455, 0.6179], ["Cr", "2a", 0, 0, 0], ["H", "4e", 0.0256, 0.6912, 0.6815], ["H", "4e", 0.0843, 0.6044, 0.7999], ["H", "4e", 0.0869, 0.1264, 0.2271], ["H", "4e", 0.31, 0.6422, 0.5321], ["H", "4e", 0.3196, 0.0966, 0.2006], ["H", "4e", 0.3338, 0.5685, 0.4058], ["S", "4e", 0.265, 0.6432, 0.1194], ["O", "4e", 0.0014, 0.1182, 0.8006], ["O", "4e", 0.0576, 0.6742, 0.1532], ["O", "4e", 0.1624, 0.1092, 0.1526], ["O", "4e", 0.2171, 0.5787, 0.9864], ["O", "4e", 0.2912, 0.5697, 0.498], ["O", "4e", 0.3896, 0.7372, 0.1007], ["O", "4e", 0.4023, 0.5814, 0.2442]], "relaxed_in": "r²SCAN+U (U = 1 eV on Cr)", "starting_structure": "a measured one from the Crystallography Open Database", "slab": {"atoms": 310, "thickness_A": 21.3, "surface_cell": {"a": 12.88, "b": 13.59, "gamma": 90.0}}}, "ground_state": {"method": "r²SCAN+U", "program": "dft", "energy_above_hull_meV_per_atom": 31, "magnetic_order": "ferromagnetic", "kind_of_order_is_decided_in_this_method": false}, "notes_on_the_results": {"notes": ["Relaxing moves H atoms by up to 1.7 Å, so the values are of a face that has rearranged, and may no longer end as it was cut.", "The lowest of the face's empty states lies only 1.30 eV under the vacuum level, and so may reach well outside the face.", "In HSE06 the crystal and the slab may have their open shells in different states, so its band edges are less sure.", "Another cut of this face gives 0.19 J/m².", "The remaining notes are on the crystal's structure and ground state.", "The magnetic order is undecided, since the lowest states are too close to rank with confidence."]}, "run_times": {"this_property": ["The learned potential PET-OMat, first guess at the structure, which DFT may not use (62 atoms): 10 s on 4 vCPUs (Intel Xeon).", "The learned potential PET-OMat, screening and relaxations of candidate slabs, 5 runs: from 12 s (at most 96 atoms) to 37 min (at most 200 atoms, 14 faces) on 16 vCPUs, summing to 52 min.", "r²SCAN+U relaxation in a fixed cell, 8 runs (spin-polarised): from 2.1 min (62 atoms, 24 k-points, 6 steps) to 18 min (186 atoms, 4 k-points, cell with vacuum, 17 steps) on 16 vCPUs (Intel Xeon), summing to 54 min.", "r²SCAN+U relaxation in a fixed cell, 2 runs (310 atoms, 4 k-points, spin-polarised, cell with vacuum): 15 min (7 steps) and 39 min (18 steps) on 32 vCPUs (Intel Xeon).", "r²SCAN+U single point, 13 runs (spin-polarised): from 32 s (62 atoms, 4 k-points, cell with vacuum) to 14 min (310 atoms, 4 k-points, cell with vacuum) on 16 vCPUs (Intel Xeon), summing to 55 min.", "r²SCAN+U single point with band energies, 4 runs (spin-polarised): from 26 s (62 atoms, 12 k-points, bands at 1 k-point) to 38 min (310 atoms, 4 k-points, bands at 14 k-points, cell with vacuum) on 16 vCPUs (Intel Xeon), summing to 75 min.", "HSE06 single point with band energies (62 atoms, 12 k-points, bands at 1 k-point, spin-polarised): 95 s on 32 vCPUs (Intel Xeon).", "HSE06 single point, 2 runs (186 atoms, 1 k-point, spin-polarised, cell with vacuum): 23 to 45 min each on 32 vCPUs.", "HSE06 single point (62 atoms, 4 k-points, spin-polarised, cell with vacuum): 44 min on 16 vCPUs (Intel Xeon).", "Together these used 141 vCPU-hours.", "These runs were for 4 cuts of its faces together."]}}